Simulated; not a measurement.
{"formula": "Pb(IO3)2", "space_group": "P2_1/c", "property": "electric field gradients and quadrupole couplings", "method": {"name": "r²SCAN", "program": "dft", "known_error": "In our tests on 74 crystals, 83 quadrupole couplings of various elements lay typically 10% from the measured ones, and within 25% four times in five, though small ones can be far off."}, "notes": ["The gradients are for atoms at rest. Vzz is the tensor's principal value of largest size. A coupling is the size of eQVzz/h, for the isotope's tabulated quadrupole moment Q (Stone, IAEA, INDC(NDS)-0833, 2021). A site's number counts its element's sites in the structure's order.", "Spin–orbit coupling is left out, which can move the gradients at and beside Pb and I. In our tests it moved some heavy elements' by next to nothing, and Bi's in Bi₂Se₃ by over half.", "We haven't compared a gradient at Pb with measurement, so the known error doesn't cover it.", "The remaining notes are on the crystal's structure and ground state.", "The gap in r²SCAN is typically 20 to 30% too narrow, by our tests.", "With spin–orbit coupling a gap in r²SCAN is usually too narrow, so it needn't be nearer the real one than the gap without."], "caution": "The crystal's structure or ground state is in some doubt; see the notes after the results.", "structure": {"cell": {"a": 6.947, "b": 13.269, "c": 7.148, "beta": 116.77}, "sites": [["Pb", "4e", 0.0281, 0.1299, 0.3396], ["I", "4e", 0.3337, 0.6178, 0.8784], ["I", "4e", 0.337, 0.116, 0.972], ["O", "4e", 0.0845, 0.1679, 0.9501], ["O", "4e", 0.1491, 0.5566, 0.9608], ["O", "4e", 0.2685, 0.5175, 0.4461], ["O", "4e", 0.2959, 0.7477, 0.9284], ["O", "4e", 0.3116, 0.1461, 0.7134], ["O", "4e", 0.4175, 0.0943, 0.3815]], "relaxed_in": "r²SCAN", "starting_structure": "a calculated one from the Materials Cloud three-dimensional crystals database, as copied in the data set Massive Atomic Diversity"}, "values": {"sites": {"Pb": {"Vzz_1e21_V_per_m2": 8.99, "asymmetry": 0.37}, "I1": {"Vzz_1e21_V_per_m2": -55.3, "asymmetry": 0.11, "Vzz_axis": "at 57° to its shortest bond (to O)", "isotope": "127I", "quadrupole_coupling_size_MHz": 919, "highest_NQR_line_MHz": 275}, "I2": {"Vzz_1e21_V_per_m2": -54.4, "asymmetry": 0.07, "Vzz_axis": "at 61° to its shortest bond (to O)", "isotope": "127I", "quadrupole_coupling_size_MHz": 905, "highest_NQR_line_MHz": 271}, "O1": {"Vzz_1e21_V_per_m2": 14.1, "asymmetry": 0.22, "isotope": "17O", "quadrupole_coupling_size_MHz": 8.7, "highest_NQR_line_MHz": 2.58}, "O2": {"Vzz_1e21_V_per_m2": 14.1, "asymmetry": 0.39, "isotope": "17O", "quadrupole_coupling_size_MHz": 8.71, "highest_NQR_line_MHz": 2.54}, "O3": {"Vzz_1e21_V_per_m2": 14.4, "asymmetry": 0.05, "isotope": "17O", "quadrupole_coupling_size_MHz": 8.94, "highest_NQR_line_MHz": 2.68}, "O4": {"Vzz_1e21_V_per_m2": 14.6, "asymmetry": 0.1, "isotope": "17O", "quadrupole_coupling_size_MHz": 9.01, "highest_NQR_line_MHz": 2.7}, "O5": {"Vzz_1e21_V_per_m2": 14.0, "asymmetry": 0.11, "isotope": "17O", "quadrupole_coupling_size_MHz": 8.64, "highest_NQR_line_MHz": 2.59}, "O6": {"Vzz_1e21_V_per_m2": 14.5, "asymmetry": 0.1, "isotope": "17O", "quadrupole_coupling_size_MHz": 8.98, "highest_NQR_line_MHz": 2.69}}}, "ground_state": {"method": "r²SCAN", "program": "dft", "energy_above_hull_meV_per_atom": 0, "magnetic_order": "none"}, "notes_on_the_results": {"notes": ["By Löwdin's projections, I1's p orbital along the axis of Vzz holds 1.17 electrons, and the two across it 0.84 each on average; I2's p orbital along the axis of Vzz holds 1.18 electrons, and the two across it 0.84 each on average. These counts move charge from anions to cations, so they compare only between sites with like neighbours, and to about 0.03 electron. In our tests such counts followed large changes of a gradient, but not always those of about 10%.", "The remaining notes are on the crystal's structure and ground state.", "The ground state's band edges weren't searched for again with spin–orbit coupling, so its gap with that may be too wide."]}, "run_times": {"this_property": ["r²SCAN single point with electric field gradients (36 atoms, 60 k-points): 27 s on 16 vCPUs (Intel Xeon).", "r²SCAN single point (36 atoms, 60 k-points): 26 s on 16 vCPUs (Intel Xeon).", "Together these used 14 vCPU-minutes."]}}